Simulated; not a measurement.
{"material": "amorphous SiO₂/largely crystalline HfO₂ with an oxide layer of 75% Nb and 25% Al", "family": "dipole layers between amorphous silica and largely crystalline hafnia", "design": {"dopant": "Nb", "codopant": "Al", "share": 25}, "added_cations_1e14_per_cm2": {"Al": 1.81, "Nb": 5.44}, "method": "Learned potentials made this structure. NEP89 quenched the two films, and PET-MAD relaxed them, and then, with every mass set to 25 u, melted the middle of the stack at 5000 K, held it at 3200 K for 4.5 ps, cooled it to 1400 K in 9 ps and then to 100 K, and relaxed it. r²SCAN at 500 eV (PAW, Γ point, dipole correction) then relaxed it for up to 12 steps, towards 0.12 eV/Å. Atoms tagged 0 stayed where the potentials put them, and those tagged 2 moved as one body. The undoped stacks' and crystalline oxides' values were calculated beforehand in the DFT code, with the same PAW files. A threshold shift is the vacuum step of a blank, which is the same stack with a layer of HfO₂, less this stack's.", "check_against_measurements": "This method missed its check: for six elements, differences between mean shifts were 0.32 V off, where 0.25 was allowed and predicting no change gives 0.44. That supports a large change's direction, and not its size. The other quantities are unchecked. Measured with Al alone, in other stacks: +40 mV for each 10¹⁴/cm² (Suarez-Segovia et al., IEEE Electron Device Letters), and +0.12 V for 0.56 nm of its oxide (Zheng et al., IEEE Transactions on Electron Devices, 2022). No measured shift was compared for Nb.", "limits": "There is no silicon channel, gate metal or fixed charge, and the layer was put at the interface by hand. The potentials have no explicit long-range electrostatics. PET-MAD's energies favour large dipoles more than r²SCAN's do, so it probably exaggerates differences between layers. The slab's free faces can set its gap. The melt's height is fixed by an assumed volume for each oxide, which the added thickness mostly repeats.", "note": "This is one small glass. Its step scatters from glass to glass by 0.6 to 1.2 V, depending on the layer, so only the mean of many is a prediction. A state's shares are as the DFT code divides it among the atoms, and another division would give other shares.", "zero_of_the_shifts": "The blank only adds HfO₂ to HfO₂, which should shift nothing, yet its vacuum step lies 0.26 ± 0.05 V from that of the stack with no layer, for an unknown cause. So the zero of these shifts is unsure by about that much, and those from the blank were mostly more negative than the measured ones. This layer's mean shift is negative from the blank and positive from the stack with no layer, so the calculation doesn't show which way it moves a threshold.", "threshold_shift_of_all_cells_V": {"mean": -0.023, "standard_error": 0.067, "cells": 127, "mean_from_the_stack_with_no_layer": 0.238}, "r2SCAN": {"vacuum_step_hafnia_less_silica_eV": -1.958, "slab_gap_eV": 3.519, "highest_filled_state_shares": {"O": 0.96, "Si": 0.01, "Hf": 0.01, "Nb": 0.02, "Al": 0.01}, "lowest_empty_state_shares": {"O": 0.34, "Si": 0.0, "Hf": 0.05, "Nb": 0.61, "Al": 0.0}, "threshold_shift_V": 0.332, "largest_force_left_eV_per_angstrom": 0.111, "dopants": {"Al": {"effective_coordination_number": 4.88, "oxygen_bond_angstrom": 1.862, "share_of_its_oxygens_on_Si": 0.0, "share_of_its_oxygens_on_Hf": 0.56}, "Nb": {"effective_coordination_number": 4.48, "oxygen_bond_angstrom": 1.913, "share_of_its_oxygens_on_Si": 0.25, "share_of_its_oxygens_on_Hf": 0.42}}, "Si_O_Si_bridges": 45, "oxygens_on_one_Si": 6, "O_O_bonds": 0}, "structure_from_the_learned_potentials": {"cell_angstrom": [10.5, 10.5, 30.0], "elements": "O Si O O O O O O O O O O O Si Si Si O O Si Si O O O O Si Si O Si Si O Si O Si O O O O Si O Si Si O O O Si O O O O O Si O O O O O O O Si O Si O Si O O Si Si Si Si O O O O Hf O O O Hf O O O Hf O O Hf O O Hf Hf O O Hf O O O O Hf O O O O Hf Hf O Hf O Hf Hf O Hf O O O Hf O O Hf O O Hf O O O Hf Hf O Hf O O O O Hf Hf O O Hf O O O O O Hf O O Nb Nb Nb Al Nb O O Al Nb O O O O O Nb O O O O O O O O O O O", "tags": "10011000111011110011001000001110011011000111110101101001111000011100110012112122211122112221111112212122222121121222112122112111221221122111222111111111111111111111111111", "positions_angstrom": [[7.162, 8.143, 12.739], [8.002, 7.991, 6.334], [7.133, 3.147, 7.705], [7.802, 6.667, 9.826], [2.889, 5.817, 11.334], [8.863, 3.274, 5.797], [6.727, 7.056, 5.947], [1.797, 2.548, 8.784], [7.566, 5.541, 13.399], [4.384, 2.635, 17.094], [5.199, 5.828, 10.394], [3.029, 1.208, 6.87], [8.724, 7.451, 14.734], [5.759, 8.885, 12.403], [9.826, 2.124, 12.196], [3.285, 6.782, 12.583], [7.755, 9.486, 5.672], [6.931, 1.698, 5.448], [5.364, 2.894, 11.0], [2.326, 9.342, 12.002], [6.109, 5.636, 8.08], [7.339, 0.576, 7.808], [0.23, 2.609, 10.898], [2.779, 5.827, 8.686], [5.842, 5.8, 6.493], [6.678, 1.872, 8.575], [9.803, 2.257, 8.253], [6.895, 0.259, 6.25], [4.574, 9.071, 9.816], [6.028, 7.22, 14.909], [7.379, 3.983, 12.973], [10.271, 7.116, 8.465], [10.006, 3.238, 6.934], [0.797, 9.731, 11.77], [4.724, 1.721, 11.904], [5.298, 10.439, 6.252], [6.138, 3.947, 11.95], [4.434, 0.823, 13.23], [10.113, 4.796, 7.38], [2.876, 5.554, 7.086], [8.895, 7.682, 9.123], [6.642, 2.263, 10.138], [6.363, 0.846, 16.363], [5.656, 9.592, 10.932], [7.369, 7.055, 13.93], [9.203, 0.687, 11.641], [8.03, 8.326, 7.919], [4.124, 3.647, 10.186], [1.516, 6.285, 6.501], [3.045, 0.009, 12.886], [10.092, 10.1, 10.786], [4.183, 9.732, 8.418], [5.518, 10.103, 13.447], [0.881, 2.665, 6.285], [4.234, 6.1, 6.362], [9.286, 8.809, 10.234], [2.153, 7.914, 12.742], [3.146, 9.028, 10.609], [3.702, 5.244, 10.054], [3.01, 3.944, 6.892], [10.464, 6.344, 7.041], [6.355, 4.455, 5.678], [4.367, 0.51, 7.455], [8.705, 3.289, 12.368], [0.313, 0.357, 9.536], [6.229, 6.532, 9.4], [2.219, 2.569, 7.204], [7.271, 3.165, 6.092], [0.415, 1.968, 9.415], [5.439, 7.894, 9.133], [9.401, 7.14, 6.035], [5.075, 1.674, 8.358], [0.442, 9.857, 20.708], [9.135, 10.015, 24.124], [9.131, 7.038, 18.869], [8.339, 1.369, 18.577], [5.635, 8.552, 22.731], [2.058, 5.58, 20.458], [2.135, 0.774, 22.544], [2.136, 3.3, 22.732], [7.386, 0.808, 24.5], [7.431, 8.342, 19.268], [0.276, 4.527, 20.533], [9.176, 9.614, 18.916], [7.384, 7.433, 23.02], [3.883, 6.059, 24.492], [5.688, 7.315, 19.09], [4.682, 0.659, 17.579], [2.136, 10.017, 24.125], [3.886, 8.867, 24.552], [9.133, 0.769, 22.541], [5.765, 0.389, 20.538], [9.214, 0.498, 15.965], [5.594, 1.799, 19.11], [3.847, 4.619, 20.717], [7.42, 4.607, 20.576], [7.238, 3.155, 19.131], [3.885, 0.809, 24.495], [2.135, 8.55, 22.733], [4.032, 9.796, 20.229], [5.636, 6.026, 22.539], [9.139, 5.669, 20.437], [3.885, 2.184, 23.025], [9.135, 3.295, 22.736], [5.635, 4.768, 24.121], [7.382, 3.619, 24.55], [3.884, 7.435, 23.022], [3.863, 3.164, 19.208], [7.384, 8.867, 24.547], [3.747, 8.048, 18.96], [3.771, 1.887, 20.925], [0.386, 3.616, 24.55], [7.463, 1.895, 20.888], [5.636, 10.018, 24.124], [9.137, 8.546, 22.732], [0.382, 6.057, 24.5], [9.188, 0.537, 20.387], [7.455, 7.095, 20.909], [9.138, 6.018, 22.54], [2.233, 0.449, 20.278], [2.129, 6.023, 22.542], [3.886, 3.618, 24.55], [9.173, 4.016, 18.628], [0.333, 8.346, 19.291], [0.385, 7.43, 23.026], [3.847, 7.12, 20.844], [5.598, 5.765, 20.442], [0.297, 7.088, 20.919], [0.386, 8.866, 24.552], [7.384, 6.06, 24.492], [1.932, 9.457, 18.681], [2.135, 4.767, 24.124], [7.384, 2.182, 23.026], [9.348, 3.298, 15.547], [10.193, 5.551, 16.562], [0.386, 2.181, 23.024], [5.635, 3.301, 22.73], [7.434, 9.77, 20.776], [0.523, 2.398, 17.331], [0.376, 1.851, 20.215], [5.638, 0.775, 22.543], [9.135, 4.766, 24.124], [0.383, 0.806, 24.496], [7.749, 5.893, 16.872], [1.954, 9.174, 16.506], [10.483, 1.88, 15.622], [4.353, 6.562, 15.504], [8.725, 4.356, 16.842], [7.875, 0.073, 17.199], [3.845, 9.404, 17.217], [7.145, 3.333, 17.009], [0.406, 3.272, 19.003], [5.675, 3.007, 15.683], [6.924, 3.115, 14.26], [2.059, 4.023, 18.961], [7.803, 8.684, 17.088], [0.288, 8.291, 17.058], [4.01, 6.71, 17.285], [9.166, 7.042, 16.54], [4.668, 7.669, 12.446], [3.412, 5.914, 13.935], [0.126, 1.923, 13.612], [4.501, 1.762, 14.554], [6.189, 9.971, 18.586], [2.965, 1.319, 18.624], [5.01, 4.723, 15.572], [1.494, 0.217, 15.709], [2.794, 8.007, 15.374], [1.993, 6.973, 19.013], [5.554, 4.35, 18.954]]}, "structure_after_r2SCAN": {"cell_angstrom": [10.5, 10.5, 30.0], "elements": "O Si O O O O O O O O O O O Si Si Si O O Si Si O O O O Si Si O Si Si O Si O Si O O O O Si O Si Si O O O Si O O O O O Si O O O O O O O Si O Si O Si O O Si Si Si Si O O O O Hf O O O Hf O O O Hf O O Hf O O Hf Hf O O Hf O O O O Hf O O O O Hf Hf O Hf O Hf Hf O Hf O O O Hf O O Hf O O Hf O O O Hf Hf O Hf O O O O Hf Hf O O Hf O O O O O Hf O O Nb Nb Nb Al Nb O O Al Nb O O O O O Nb O O O O O O O O O O O", "tags": "10011000111011110011001000001110011011000111110101101001111000011100110012112122211122112221111112212122222121121222112122112111221221122111222111111111111111111111111111", "positions_angstrom": [[7.083, 7.945, 12.733], [8.002, 7.991, 6.334], [7.133, 3.147, 7.705], [7.79, 6.672, 9.825], [2.85, 5.693, 11.289], [8.863, 3.274, 5.797], [6.727, 7.056, 5.947], [1.797, 2.548, 8.784], [7.501, 5.346, 13.381], [4.29, 2.239, 17.027], [5.198, 5.793, 10.4], [3.029, 1.208, 6.87], [8.669, 7.202, 14.698], [5.702, 8.716, 12.385], [9.807, 2.032, 12.183], [3.199, 6.637, 12.554], [7.755, 9.486, 5.672], [6.931, 1.698, 5.448], [5.313, 2.792, 10.961], [2.274, 9.181, 11.937], [6.109, 5.636, 8.08], [7.339, 0.576, 7.808], [0.218, 2.559, 10.908], [2.779, 5.827, 8.686], [5.842, 5.8, 6.493], [6.678, 1.872, 8.575], [9.803, 2.257, 8.253], [6.895, 0.259, 6.25], [4.527, 8.975, 9.772], [5.952, 6.966, 14.892], [7.306, 3.797, 12.972], [10.271, 7.116, 8.465], [10.006, 3.238, 6.934], [0.772, 9.658, 11.73], [4.65, 1.566, 11.787], [5.298, 10.439, 6.252], [6.034, 3.801, 11.988], [4.401, 0.656, 13.114], [10.113, 4.796, 7.38], [2.876, 5.554, 7.086], [8.895, 7.682, 9.123], [6.643, 2.215, 10.143], [6.29, 0.459, 16.287], [5.606, 9.422, 10.918], [7.293, 6.847, 13.912], [9.172, 0.625, 11.6], [8.03, 8.326, 7.919], [4.128, 3.596, 10.128], [1.516, 6.285, 6.501], [3.03, -0.18, 12.819], [10.085, 10.071, 10.75], [4.183, 9.732, 8.418], [5.508, 9.973, 13.388], [0.881, 2.665, 6.285], [4.234, 6.1, 6.362], [9.258, 8.799, 10.226], [2.049, 7.756, 12.672], [3.095, 8.87, 10.547], [3.709, 5.195, 10.019], [3.01, 3.944, 6.892], [10.464, 6.344, 7.041], [6.355, 4.455, 5.678], [4.367, 0.51, 7.455], [8.657, 3.158, 12.378], [0.316, 0.338, 9.515], [6.223, 6.511, 9.399], [2.219, 2.569, 7.204], [7.271, 3.165, 6.092], [0.416, 1.953, 9.408], [5.379, 7.822, 9.05], [9.401, 7.14, 6.035], [5.075, 1.674, 8.358], [0.339, 9.388, 20.629], [9.027, 9.498, 24.044], [9.04, 6.592, 18.781], [8.243, 0.932, 18.508], [5.527, 8.034, 22.651], [1.952, 5.114, 20.381], [2.027, 0.257, 22.464], [2.028, 2.783, 22.652], [7.278, 0.291, 24.42], [7.324, 7.887, 19.168], [0.172, 4.051, 20.474], [9.079, 9.173, 18.824], [7.276, 6.916, 22.94], [3.776, 5.542, 24.412], [5.582, 6.87, 19.029], [4.614, 0.249, 17.486], [2.028, 9.5, 24.045], [3.778, 8.35, 24.472], [9.025, 0.252, 22.461], [5.668, -0.076, 20.451], [9.143, 0.08, 15.888], [5.487, 1.358, 19.041], [3.738, 4.153, 20.646], [7.32, 4.132, 20.514], [7.129, 2.705, 19.064], [3.778, 0.292, 24.415], [2.028, 8.033, 22.653], [3.935, 9.337, 20.156], [5.528, 5.508, 22.459], [9.034, 5.199, 20.345], [3.777, 1.667, 22.945], [9.027, 2.778, 22.656], [5.528, 4.251, 24.041], [7.274, 3.102, 24.47], [3.776, 6.918, 22.942], [3.752, 2.715, 19.131], [7.276, 8.35, 24.467], [3.642, 7.601, 18.877], [3.666, 1.409, 20.849], [0.279, 3.099, 24.47], [7.35, 1.411, 20.813], [5.528, 9.501, 24.044], [9.029, 8.029, 22.652], [0.275, 5.54, 24.42], [9.082, 0.066, 20.304], [7.362, 6.617, 20.816], [9.031, 5.501, 22.46], [2.14, -0.016, 20.187], [2.022, 5.506, 22.462], [3.778, 3.101, 24.47], [9.071, 3.598, 18.57], [0.237, 7.89, 19.215], [0.277, 6.912, 22.946], [3.739, 6.641, 20.765], [5.496, 5.305, 20.364], [0.184, 6.608, 20.837], [0.278, 8.349, 24.472], [7.277, 5.543, 24.412], [1.836, 9.011, 18.609], [2.027, 4.25, 24.044], [7.276, 1.664, 22.946], [9.216, 2.854, 15.528], [10.094, 5.124, 16.447], [0.278, 1.664, 22.944], [5.527, 2.784, 22.65], [7.335, 9.291, 20.687], [0.413, 1.981, 17.288], [0.266, 1.392, 20.142], [5.53, 0.258, 22.463], [9.028, 4.249, 24.044], [0.275, 0.289, 24.416], [7.665, 5.502, 16.772], [1.864, 8.797, 16.445], [10.41, 1.498, 15.562], [4.275, 6.256, 15.428], [8.624, 3.96, 16.782], [7.804, -0.352, 17.112], [3.76, 9.005, 17.168], [7.039, 2.958, 16.978], [0.298, 2.826, 18.947], [5.575, 2.706, 15.631], [6.86, 2.915, 14.251], [1.95, 3.581, 18.888], [7.7, 8.257, 17.022], [0.212, 7.865, 16.987], [3.865, 6.342, 17.205], [9.101, 6.64, 16.465], [4.57, 7.546, 12.482], [3.331, 5.684, 13.85], [0.108, 1.738, 13.58], [4.434, 1.577, 14.446], [6.099, 9.54, 18.504], [2.875, 0.872, 18.542], [4.89, 4.421, 15.527], [1.43, -0.138, 15.677], [2.74, 7.709, 15.272], [1.89, 6.53, 18.955], [5.448, 3.905, 18.892]]}, "run_times": ["melt and quench of 2 cells with the learned potential PET-MAD, 64 runs (170 atoms): 2,141 to 6,332 s each on 4 vCPUs (AMD EPYC, Intel Xeon).", "r²SCAN relaxation, 128 runs (170 atoms): 119 to 1,205 s each on 16 vCPUs (AMD EPYC, Intel Xeon).", "HSE06 single point, 4 runs (170 atoms): 407 to 812 s each on 16 vCPUs (AMD EPYC)."]}